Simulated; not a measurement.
{"formula": "RhIr2Sn4", "space_group": "R-3m", "property": "optical response and colour of a metal", "method": {"name": "r²SCAN", "program": "dft", "known_error": "In our tests on 21 metals, its reflectance near 633 nm missed the measured one by 4 percentage points in the median, but by 19 to 28 in copper, TiN and AuAl₂, and in an earlier test by 38 in VN."}, "notes": ["The spectrum is that of independent particles, without local fields or spin–orbit coupling. The free electrons' damping isn't calculated, but taken as 0.1 eV. The transitions between bands are smeared by 0.1 eV, and their lifetimes, which would smooth peaks and dips, are left out.", "A reflectance is a flat surface's at normal incidence, and the colour is that of its mirror reflection in daylight. They and ε are means over polarisations. The film is free-standing and has that mean ε, and the sunlight is AM1.5G. The sphere is far smaller than the wavelength, and a value for a range is a mean over photon energy. The dip is the lowest clear local minimum from 390 to 750 nm, and its place is only rough.", "The lowest plasmon is taken as the first energy at which ε₁ rises through zero with an ε₂ under 2, or under 5 if that zero is sharp. The strongest peak of energy loss can lie far higher. Over 8 eV ε₁ often grazes zero, so the plasmon can be many eV wide, and another zero could have counted. Its energy hasn't been tested against measurement."], "values": {"unscreened_plasma_energy_of_free_electrons_eV": 5.24, "least_unscreened_plasma_energy_over_polarisations_eV": 2.9, "polarisation_of_plasmon_and_onset": "across c", "lowest_plasmon_eV": 16.04, "interband_onset_eV": null, "reflectance_percent": {"450 nm": 44, "550 nm": 45, "633 nm": 51, "650 nm": 51}, "permittivity_at_633_nm": {"ε1": -2.2, "ε2": 14}, "dip_in_reflectance": {"wavelength_nm": 440, "reflectance_percent": 43}, "interband_ε2": {"0.5 eV": 34, "0.75 eV": 39, "1 eV": 31, "1.25 eV": 23, "1.5 eV": 18, "2 eV": 14, "3 eV": 14, "5 eV": 10}, "plasmonic_quality_−ε1/ε2_at_633_nm": 0.16, "colour_CIELAB": {"L*": 74, "a*": 3, "b*": 3, "C*": 4}, "sunlight_absorbed_by_an_opaque_piece_percent": 42, "daylight_through_a_10_nm_film_percent": 34, "width_of_hyperbolic_range_eV": 0.0, "absorption_of_a_small_sphere_in_water_um2_per_um3": {"400 to 700 nm": 16, "700 to 1350 nm": 6.5}, "mean_interband_ε2_from_800_to_2500_nm": 29}, "structure": {"cell": {"a": 4.155, "c": 28.461}, "sites": [["Rh", "3a", 0, 0, 0], ["Ir", "6c", 0, 0, 0.097], ["Sn", "6c", 0, 0, 0.1985], ["Sn", "6c", 0, 0, 0.3793]], "relaxed_in": "r²SCAN", "starting_structure": "a calculated one from the Alexandria database"}, "ground_state": {"method": "r²SCAN", "program": "dft", "energy_above_hull_meV_per_atom": 43, "magnetic_order": "none"}, "notes_on_the_results": {"notes": ["The free electrons' plasma energy is 5.24 eV (6.1 across c and 2.9 along c). The plasmon is given for light polarised across c, where the crystal conducts best. That polarisation's ε₁ first rises through zero at 2.86 eV, but with an ε₂ of 12 that is too damped to count as a plasmon. The lowest zero that is sharp, or has little loss, is the plasmon at 16.04 eV.", "For light polarised across c, the ε₂ of the transitions between bands is already over 1 at 0.3 eV, the lowest energy that is looked at, so no onset is given. A clear window, in which it stays under 1 just above the plasmon, is looked for only where the plasmon lies under 5 eV.", "At 633 nm, by axis, ε is −5.2 + 16i across c and 3.7 + 10i along c. Depending on the polarisation, it reflects 58% across c and 37% along c, a contrast of 20 points by the unrounded values.", "The absorption of a small sphere of it in water has no strong, clear peak between 0.5 and 5 eV, but rises to 53 μm² per μm³ by 5 eV. The sphere's plasmon needs ε₁ near −3.5 and a small ε₂.", "From 3.03 eV to 4.87 eV, ε₁ is negative for one polarisation and positive for another, and that is the widest of several such stretches. But to count as hyperbolic it has to be larger in size than ε₂ in both, and no such range is 0.05 eV wide. Within that stretch it comes nearest at 3.68 eV, where ε is −2.4 + 10i across c and 5.7 + 12i along c."]}, "run_times": {"this_property": ["r²SCAN single point with independent-particle optics (7 atoms, 512 k-points, 112 bands, k·p interpolation between the k-points): 66 s on 4 vCPUs (AMD EPYC)."]}}